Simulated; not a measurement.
{"formula": "Ca2N", "space_group": "P-3m1", "property": "orbital make-up of the electronic states", "method": {"name": "r²SCAN+rVV10, with Löwdin's projections of the states", "program": "our DFT code", "known_error": "In our tests on 61 crystals, our DFT code and VASP agreed within 0.05 eV on a centre and 1 point on a share nine times in ten, but another choice of orbitals often changes a share by 10 to 60% of itself, and typically moves a centre by 0.1 eV, or by 0.3 for an early metal's d and 0.7 for a metal's p."}, "notes": ["Our DFT code projects the states on free atoms' orbitals, made orthogonal by Löwdin's method, and our own script averages over energy, so counts and shares are approximate.", "A shell's centre is the mean energy of the middle 80% of its filled states, over all its element's atoms, and its marks are the means around their 10% and 90% points. Its count includes its share of the bonds, so a formally empty shell has one too.", "What a shell has below the lowest energy that is counted, as in the 2s bands of N, O and F, is left out, so its count can be short.", "Energies are from the Fermi level, and states are counted down to −12 eV. A shell may have gaps between its marks, so its centre is a mean and needn't be a level. Weight in a distant band can pull a mark far out, and the centre too.", "Densities of states are of both spins, and are converged to about 5%, except beside narrow peaks and in dips. Those at the Fermi level are averaged over about 0.1 eV, so beside a steep edge they take in its tail.", "The empty d shell of Ca is projected on for the shares, and not for the counts.", "The d shell of Ca is wide enough to take in part of the neighbours' states, so its weight at the Fermi level can be too high."], "caution": "Some of these results are doubtful; see the notes after them.", "structure": {"cell": {"a": 3.578, "c": 6.429}, "sites": [["Ca", "2d", "1/3", "2/3", 0.1938], ["N", "1a", 0, 0, 0]], "relaxed_in": "r²SCAN+rVV10", "starting_structure": "a calculated one from the Alexandria database"}, "values": {"filled_shells": {"N 2p": {"electrons_per_atom": 4.9, "centre_eV": -2.09, "lower_mark_eV": -2.9, "upper_mark_eV": -1.5}}, "states_at_the_fermi_level_per_eV_per_atom": 0.25, "mean_states_per_eV_per_atom_in_ranges_from_the_fermi_level": {"−1.5 to 0 eV": 0.22, "−0.3 to 0 eV": 0.26, "0 to 0.3 eV": 0.25, "0 to 1.5 eV": 0.28}, "shares_at_the_fermi_level_percent": {"Ca 3d": 44, "N 2p": 12, "the rest": 44}, "states_at_the_fermi_level_per_eV_per_atom_of_its_element": {"Ca 3d": 0.17, "N 2p": 0.094}}, "ground_state": {"method": "r²SCAN+rVV10", "program": "our DFT code", "energy_above_hull_meV_per_atom": 0, "magnetic_order": "none"}, "notes_on_the_results": {"notes": ["Within 1.5 eV of the Fermi level the density of states, per eV and atom and averaged over about 0.1 eV, is highest (0.55) at the upper end of that range. Within 1.5 eV of the Fermi level it is lowest (0.088) at −1.40 eV.", "The rest of the states lies in shells that aren't named, such as most elements' outer s, or in no orbital, as between the atoms. At the Fermi level it is so large that the named shells are a poor description. Most metals' empty p shells aren't projected on, so their neighbours' counts and shares take in part of that weight."]}, "run_times": {"this_property": ["Our DFT code, r²SCAN+rVV10 single point with density of states, 2 runs (3 atoms, 726 k-points, 4,410-point k-mesh for the density of states): 10 to 13 s each on 4 vCPUs (AMD EPYC).", "Of these, the runs added for the analysis of the shells (methods run: r²SCAN+rVV10) used 40 vCPU-seconds.", "Of these, the runs added for the analysis of the Fermi level (methods run: r²SCAN+rVV10) used 52 vCPU-seconds.", "A calculation may also rest on runs that weren't added for it."]}}